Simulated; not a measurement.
{"formula": "CoMn2S4", "space_group": "Fd-3m", "property": "band gap", "method": {"name": "HSE06, without phonons or spin–orbit coupling", "program": "dft", "known_error": "In our tests HSE06 and r²SCAN disagreed on which magnets are half-metals, as on Co₂MnSi and Co₂FeSi, and we have no test of one spin's gap against measurement."}, "notes": ["HSE06 exaggerates a metal's splitting of the spins, and can make a half-metal of one that really has no such gap, or no moments.", "The calculation keeps the crystal's symmetry, so it could miss a gap that needs orbitals or charges to order, or atoms to pair.", "The remaining notes are on the crystal's structure and ground state.", "Without a U, r²SCAN can turn an insulating sulfide or selenide with moments into a metal, as r²SCAN did GaV₄S₈ in our tests, though most such metals had no gap in HSE06 either.", "r²SCAN can give a metal moments that are too large, or that the real one lacks, and can choose the wrong order."], "caution": "The crystal's structure or ground state is in some doubt; see the notes after the results.", "values": {"band_gap_eV": 0.0, "gap_of_one_spin_eV": 1.93}, "structure": {"origin_choice": 2, "cell": {"a": 9.902}, "sites": [["Co", "8a", 0.125, 0.125, 0.125], ["Mn", "16d", 0.5, 0.5, 0.5], ["S", "32e", 0.2545, 0.2545, 0.2545]], "relaxed_in": "r²SCAN", "starting_structure": "a calculated one, made by putting other elements into a structure from the Materials Project or the Crystallography Open Database and relaxing it with the learned potential PET-OMat"}, "ground_state": {"method": "r²SCAN", "program": "dft", "energy_above_hull_meV_per_atom": 4, "band_gap_eV": 0.0, "magnetic_order": "ferrimagnetic"}, "notes_on_the_results": {"notes": ["It is a half-metal in HSE06: the minority spin has a gap of 1.93 eV, with the Fermi level about 0.5 eV above the gap's lower edge.", "In r²SCAN it is a half-metal too.", "The remaining notes are on the crystal's structure and ground state.", "Learned potentials relaxed some other structures of this formula and put them higher, and DFT didn't calculate them, so one may still be lower."]}, "run_times": {"this_property": ["HSE06 single point with band energies, 2 runs (14 atoms, 4×4×4 k-mesh, bands at 2 k-points, spin-polarised): 41 to 54 s each on 16 vCPUs (AMD EPYC).", "PBEsol+U single point, 2 runs (14 atoms, 2×2×2 k-mesh, spin-polarised): 8 s each on 4 vCPUs (AMD EPYC).", "PBEsol+U search for the lowest filling of the orbitals (14 atoms, 2×2×2 k-mesh, spin-polarised, light settings): 10 s on 4 vCPUs (AMD EPYC).", "Together these used 27 vCPU-minutes."]}}